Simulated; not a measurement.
{"formula": "In2Ga2Sn", "space_group": "P4/mbm", "property": "orbital make-up of the electronic states", "method": {"name": "r²SCAN, with Löwdin's projections of the states", "program": "our DFT code", "known_error": "In our tests on 61 crystals, our DFT code and VASP agreed within 0.05 eV on a centre and 1 point on a share nine times in ten, but another choice of orbitals often changes a share by 10 to 60% of itself, and typically moves a centre by 0.1 eV, or by 0.3 for an early metal's d and 0.7 for a metal's p."}, "notes": ["Our DFT code projects the states on free atoms' orbitals, made orthogonal by Löwdin's method, and our own script averages over energy, so counts and shares are approximate.", "A shell's centre is the mean energy of the middle 80% of its filled states, over all its element's atoms, and its marks are the means around their 10% and 90% points. Its count includes its share of the bonds, so a formally empty shell has one too.", "Energies are from the Fermi level, and states are counted down to −17 eV. A shell may have gaps between its marks, so its centre is a mean and needn't be a level. Weight in a distant band can pull a mark far out, and the centre too.", "Densities of states are of both spins, and are converged to about 5%, except beside narrow peaks and in dips. Those at the Fermi level are averaged over about 0.1 eV, so beside a steep edge they take in its tail.", "The rest of the states lies in shells that aren't named, such as most elements' outer s, or in no orbital, as between the atoms.", "These states are calculated without spin–orbit coupling, which would split In 5p and Sn 5p.", "The remaining notes are on the crystal's structure and ground state.", "r²SCAN puts grey tin, the reference for Sn, about 0.1 eV per atom too far below white tin, the metal (against the real difference in Mehl et al., arXiv:2010.07168). So a metal's formation energy can be about 0.1 eV too high for each Sn atom, as our fit to measured intermetallics also finds, with a wide scatter. That changes its energy above the hull only where elemental Sn is a competing phase."], "values": {"filled_shells": {"In 5s": {"electrons_per_atom": 1.3, "centre_eV": -4.32, "lower_mark_eV": -8.4, "upper_mark_eV": -1.0}, "In 5p": {"electrons_per_atom": 1.5, "centre_eV": -3.97, "lower_mark_eV": -9.2, "upper_mark_eV": -0.6}, "Ga 4s": {"electrons_per_atom": 1.3, "centre_eV": -5.7, "lower_mark_eV": -9.6, "upper_mark_eV": -1.4}, "Ga 4p": {"electrons_per_atom": 2.0, "centre_eV": -3.85, "lower_mark_eV": -8.4, "upper_mark_eV": -0.7}, "Sn 5s": {"electrons_per_atom": 1.5, "centre_eV": -6.48, "lower_mark_eV": -9.8, "upper_mark_eV": -1.8}, "Sn 5p": {"electrons_per_atom": 2.2, "centre_eV": -3.21, "lower_mark_eV": -7.7, "upper_mark_eV": -0.5}}, "states_at_the_fermi_level_per_eV_per_atom": 0.4, "mean_states_per_eV_per_atom_in_ranges_from_the_fermi_level": {"−1.5 to 0 eV": 0.43, "−0.3 to 0 eV": 0.43, "0 to 0.3 eV": 0.43, "0 to 1.5 eV": 0.44}, "shares_at_the_fermi_level_percent": {"Ga 4p": 27, "In 5p": 24, "Sn 5p": 19, "In 5s": 13, "Ga 4s": 9, "Sn 5s": 5, "the rest": 3}, "states_at_the_fermi_level_per_eV_per_atom_of_its_element": {"In 5s": 0.13, "In 5p": 0.25, "Ga 4s": 0.088, "Ga 4p": 0.27, "Sn 5s": 0.097, "Sn 5p": 0.39}}, "structure": {"cell": {"a": 7.465, "c": 4.253}, "sites": [["In", "4g", 0.183, 0.683, 0], ["Ga", "4h", 0.3771, 0.8771, 0.5], ["Sn", "2b", 0, 0, 0.5]], "relaxed_in": "r²SCAN", "starting_structure": "a calculated one from the Alexandria database"}, "ground_state": {"method": "r²SCAN", "program": "our DFT code", "energy_above_hull_meV_per_atom": 109, "magnetic_order": "none"}, "notes_on_the_results": {"notes": ["Within 1.5 eV of the Fermi level the density of states, per eV and atom and averaged over about 0.1 eV, is highest (0.50) at −0.95 eV. Within 1.5 eV of the Fermi level it is lowest (0.36) at −1.45 eV."]}, "run_times": {"this_property": ["Our DFT code, r²SCAN single point with density of states (10 atoms, 200 k-points, 1,296-point k-mesh for the density of states): 20 s on 16 vCPUs (Intel Xeon)."]}}